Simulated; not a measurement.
{"formula": "Sc2RuGa8", "space_group": "P4/mmm", "property": "Bader charges", "method": {"name": "r²SCAN, with Bader's analysis of the density", "program": "our DFT code", "known_error": "In our tests on over 100 crystals, our DFT code's and VASP's mean charges of an element differed by 0.01 e in the median, and by about 0.3 e at most, in perchlorates, where our DFT code's match a calculation with all the electrons."}, "notes": ["Sites are numbered by element in the order of the structure's list, and are given only where an element's atoms differ by 0.05 e or more.", "A Bader charge is not an oxidation state: in a salt it's usually smaller, and in an alloy it also counts how the atoms share the space.", "Our own script averages the atoms' charges, and gives any maximum of the density on a bond between two like atoms of a non-metal or metalloid to those atoms.", "Electrons between the atoms, as in an electride, count as an atom's unless the density has a maximum there."], "structure": {"cell": {"a": 4.136, "c": 10.842}, "sites": [["Sc", "2g", 0, 0, 0.3125], ["Ru", "1a", 0, 0, 0], ["Ga", "2e", 0, 0.5, 0.5], ["Ga", "2h", 0.5, 0.5, 0.3099], ["Ga", "4i", 0, 0.5, 0.128]], "relaxed_in": "r²SCAN", "starting_structure": "a calculated one from the Alexandria database"}, "values": {"mean_charges_e": {"Sc": 1.42, "Ru": -0.97, "Ga": -0.23}, "charges_of_unlike_sites_e": {"Ga1": -0.48, "Ga2": -0.53, "Ga3": 0.03}, "mean_basin_volumes_Å3": {"Sc": 11.3, "Ru": 19.1, "Ga": 18.0}}, "ground_state": {"method": "r²SCAN", "program": "our DFT code", "energy_above_hull_meV_per_atom": 10, "magnetic_order": "none"}, "run_times": {"this_property": ["Our DFT code, r²SCAN single point with Bader charges (11 atoms, 486 k-points): 35 s on 4 vCPUs (AMD EPYC)."]}}